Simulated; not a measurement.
{"formula": "Ba2YCu3O7", "space_group": "Pmmm", "property": "a calculation that gave no result", "of": "relaxed structure and ground state", "method": {"name": "r²SCAN0", "program": "dft", "in_general": "The crystal is relaxed with density functional theory in a plane-wave PAW code, using r²SCAN0, a hybrid of r²SCAN with a quarter of exact exchange, with spin. DFT starts from a learned potential's guess (PET-MAD or PET-OMat) where that lies near the starting structure, and from the starting structure too where the guess goes far. A few collinear magnetic orders are tried wherever a moment survives, and the relaxation keeps the starting symmetry unless such an order lowers it. All this is at 0 K, for perfectly ordered crystals, without zero-point energy, spin–orbit coupling, a Hubbard U or long-range dispersion forces. Here r²SCAN relaxes each crystal first and searches its magnetic orders. r²SCAN0 then relaxes it again on a coarser k-mesh, and its energy is corrected to the usual mesh by the change that r²SCAN shows between the two. In HSE06, where we tested it, that leaves an error of about 2 meV per atom in an insulator, and up to 20 in a metal. Where both functionals give a crystal no moments and a gap of over 0.15 eV, and r²SCAN shows that the coarser mesh displaces its structure, that is corrected in the same way."}, "notes": ["Its times may leave out other runs that it had begun."], "structure": {"relaxed_in": null, "starting_structure": "a measured one from the Crystallography Open Database", "before_relaxation": {"space_group": "Pmmm", "cell": {"a": 3.814, "b": 3.881, "c": 11.639}, "sites": [["Ba", "2q", 0, 0, 0.3173], ["Y", "1a", 0, 0, 0], ["Cu", "1h", 0.5, 0.5, 0.5], ["Cu", "2t", 0.5, 0.5, 0.1455], ["O", "1d", 0.5, 0, 0.5], ["O", "2r", 0, 0.5, 0.1225], ["O", "2s", 0.5, 0, 0.123], ["O", "2t", 0.5, 0.5, 0.3412]]}}, "notes_on_the_results": {"notes": ["It was stopped before it finished."]}, "run_times": {"this_calculation": ["r²SCAN single point, 10 runs: from 20 s (13 atoms, 120 k-points, light settings) to 2.9 min (26 atoms, 60 k-points, spin-polarised, light settings) on 4 vCPUs, summing to 13 min.", "r²SCAN single point, 7 runs (spin-polarised): from 12 s (26 atoms, 64 k-points, light settings) to 6.2 min (13 atoms, 486 k-points) on 16 vCPUs, summing to 12 min.", "r²SCAN relaxation, 3 runs: from 22 s (13 atoms, 486 k-points, 5 steps) to 3.7 min (26 atoms, 135 k-points, spin-polarised, 7 steps) on 16 vCPUs, summing to 5.2 min.", "r²SCAN+U single point, 10 runs: from 32 s (13 atoms, 120 k-points, light settings) to 4.5 min (13 atoms, 50 k-points, spin-polarised) on 4 vCPUs (Intel Xeon), summing to 12 min.", "r²SCAN+U single point, 16 runs (spin-polarised): from 10 s (26 atoms, 60 k-points, light settings) to 56 s (13 atoms, 486 k-points) on 16 vCPUs, summing to 5.8 min.", "r²SCAN+U search for the lowest filling of the orbitals, 2 runs (spin-polarised, light settings): 21 s (26 atoms, 9 k-points) and 1.9 min (13 atoms, 18 k-points) on 4 vCPUs (Intel Xeon).", "r²SCAN0 single point, 4 runs (26 atoms, 64 k-points, spin-polarised): 15 to 59 min each on 32 vCPUs (Intel Xeon), summing to 2.5 h.", "r²SCAN0 single point, 2 runs (13 atoms, 128 k-points): 1.7 to 1.8 min each on 16 vCPUs (AMD EPYC).", "PBEsol+U single point, 4 runs (26 atoms, 9 k-points, spin-polarised): 17 to 25 s each on 4 vCPUs (Intel Xeon), summing to 85 s.", "PBEsol+U search for the lowest filling of the orbitals, 2 runs (26 atoms, 9 k-points, spin-polarised, light settings): 38 s to 1.9 min each on 4 vCPUs (Intel Xeon).", "r²SCAN0 relaxation, unfinished, 2 runs (26 atoms, 64 k-points, spin-polarised): 10 h each on 32 vCPUs.", "Together these used 728 vCPU-hours."]}}